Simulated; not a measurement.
{"formula": "LaRuCu", "space_group": "Imma", "property": "Bader charges", "method": {"name": "r²SCAN, with Bader's analysis of the density", "program": "our DFT code", "known_error": "In our tests on over 100 crystals, our DFT code's and VASP's mean charges of an element differed by 0.01 e in the median, and by about 0.3 e at most, in perchlorates, where our DFT code's match a calculation with all the electrons."}, "notes": ["A Bader charge is not an oxidation state: in a salt it's usually smaller, and in an alloy it also counts how the atoms share the space.", "Our own script averages the atoms' charges, and gives any maximum of the density on a bond between two like atoms of a non-metal or metalloid to those atoms.", "Electrons between the atoms, as in an electride, count as an atom's unless the density has a maximum there."], "structure": {"cell": {"a": 5.099, "b": 5.342, "c": 7.993}, "sites": [["La", "4e", 0, 0.25, 0.6268], ["Ru", "4a", 0, 0, 0], ["Cu", "4c", 0.25, 0.25, 0.25]], "relaxed_in": "r²SCAN", "starting_structure": "a calculated one from the Alexandria database"}, "values": {"mean_charges_e": {"La": 1.2, "Ru": -0.81, "Cu": -0.39}, "mean_basin_volumes_Å3": {"La": 20.0, "Ru": 19.6, "Cu": 14.9}}, "ground_state": {"method": "r²SCAN", "program": "our DFT code", "energy_above_hull_meV_per_atom": 7, "magnetic_order": "none"}, "run_times": {"this_property": ["Our DFT code, r²SCAN single point with Bader charges (6 atoms, 800 k-points): 35 s on 4 vCPUs (AMD EPYC)."]}}